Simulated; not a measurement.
{"formula": "(NH4)2PtI6", "space_group": "Fm-3m", "property": "spin–orbit splittings at the band edges", "method": {"name": "r²SCAN with spin–orbit coupling", "program": "dft", "known_error": "In our tests on 11 semiconductors with no atom heavier than tellurium, r²SCAN's split-off energies were typically 5% under the measured ones (in Carrier and Wei, arXiv:cond-mat/0403409), while its gaps are usually too narrow, and its spin splittings have had only one test against measurement (Sakano et al., arXiv:1205.3005)."}, "notes": ["The bands, and so the gap, were made self-consistent with spin–orbit coupling, with no atom moved.", "The crystal has an inversion, which with time reversal keeps every level twofold, so no band's spins are split."], "caution": "Some of these results are doubtful; see the notes after them.", "values": {"r²SCAN_gap_without_the_coupling_eV": 0.39, "r²SCAN_gap_with_the_coupling_eV": 0.32, "valence_top_at": "Γ", "conduction_bottom_at": "X", "valence_spin_splitting_meV": 0, "valence_spin_splitting_coefficient_α_eV_Å": 0, "conduction_spin_splitting_meV": 0, "conduction_spin_splitting_coefficient_α_eV_Å": 0}, "measured": ["Measured: band gap 1.36 eV (cubic vacancy-ordered double perovskite, UV-vis absorption)."], "structure": {"cell": {"a": 11.109}, "sites": [["N", "8c", 0.25, 0.25, 0.25], ["H", "32f", 0.3034, 0.3034, 0.3034], ["Pt", "4a", 0, 0, 0], ["I", "24e", 0.2415, 0, 0]], "relaxed_in": "r²SCAN+rVV10", "starting_structure": "a calculated one, made by putting other elements into a structure from the Materials Project or the Crystallography Open Database and relaxing it with the learned potential PET-OMat"}, "ground_state": {"method": "r²SCAN+rVV10", "program": "dft", "energy_above_hull_meV_per_atom": 0, "magnetic_order": "none"}, "notes_on_the_results": {"notes": ["Without the coupling, the valence edge at Γ is a threefold level. With it, the second pair of levels there lies under 1 meV lower than the first, and the third 247 meV lower. The closest fit to one threefold level has a split-off energy of 247 meV. That doesn't count as a value, since without the coupling another level lies 449 meV lower, and the coupling here may be strong enough to mingle the two.", "Without the coupling, the conduction edge isn't a threefold level that lies clear of the other bands, so it gets no split-off energy.", "The remaining notes are on the crystal's structure and ground state.", "In r²SCAN+rVV10, a gap as narrow as this crystal's is often half the real one, or less."]}, "run_times": {"this_property": ["r²SCAN single point, 2 runs (17 atoms): 11 s (3×3×3 k-mesh) and 11 s (5×5×5 k-mesh) on 4 vCPUs (Intel Xeon).", "r²SCAN single point with band energies, 3 runs (17 atoms, 4×4×4 k-mesh): from 12 s (bands at 6 k-points) to 17 s (bands at 33 k-points) on 4 vCPUs (Intel Xeon), summing to 42 s.", "r²SCAN+SOC single point with band energies (17 atoms, 4×4×4 k-mesh, with a search for the band edges over many further k-points): 13 s on 16 vCPUs (Intel Xeon).", "Together these used 7.7 vCPU-minutes."]}}